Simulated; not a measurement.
{"formula": "Sr2MgPd3As4", "space_group": "P-4m2", "property": "optical response and colour of a metal", "method": {"name": "r²SCAN", "program": "dft", "known_error": "In our tests on 21 metals, its reflectance near 633 nm missed the measured one by 4 percentage points in the median, but by 19 to 28 in copper, TiN and AuAl₂, and in an earlier test by 38 in VN."}, "notes": ["The spectrum is that of independent particles, without local fields or spin–orbit coupling. The free electrons' damping isn't calculated, but taken as 0.1 eV. The transitions between bands are smeared by 0.1 eV, and their lifetimes, which would smooth peaks and dips, are left out.", "A reflectance is a flat surface's at normal incidence, and the colour is that of its mirror reflection in daylight. They and ε are means over polarisations. The film is free-standing and has that mean ε, and the sunlight is AM1.5G. The sphere is far smaller than the wavelength, and a value for a range is a mean over photon energy. The dip is the lowest clear local minimum from 390 to 750 nm, and its place is only rough.", "The lowest plasmon is taken as the first energy at which ε₁ rises through zero with an ε₂ under 2, or under 5 if that zero is sharp. The strongest peak of energy loss can lie far higher. Over 8 eV ε₁ often grazes zero, so the plasmon can be many eV wide, and another zero could have counted. Its energy hasn't been tested against measurement."], "structure": {"cell": {"a": 4.411, "c": 10.594}, "sites": [["Sr", "2g", 0, 0.5, 0.2616], ["Mg", "1a", 0, 0, 0], ["Pd", "1b", 0.5, 0.5, 0], ["Pd", "2g", 0, 0.5, 0.6165], ["As", "1c", 0.5, 0.5, 0.5], ["As", "1d", 0, 0, 0.5], ["As", "2g", 0, 0.5, 0.8572]], "relaxed_in": "r²SCAN", "starting_structure": "a calculated one from the Alexandria database"}, "values": {"unscreened_plasma_energy_of_free_electrons_eV": 3.65, "least_unscreened_plasma_energy_over_polarisations_eV": 2.22, "polarisation_of_plasmon_and_onset": "across c", "lowest_plasmon_eV": 13.63, "interband_onset_eV": null, "reflectance_percent": {"450 nm": 27, "550 nm": 28, "633 nm": 47, "650 nm": 50}, "permittivity_at_633_nm": {"ε1": -3.0, "ε2": 5.6}, "dip_in_reflectance": {"wavelength_nm": 500, "reflectance_percent": 23}, "interband_ε2": {"0.5 eV": 53, "0.75 eV": 39, "1 eV": 25, "1.25 eV": 22, "1.5 eV": 11, "2 eV": 5.2, "3 eV": 7.3, "5 eV": 7.4}, "plasmonic_quality_−ε1/ε2_at_633_nm": 0.53, "colour_CIELAB": {"L*": 63, "a*": 17, "b*": 7, "C*": 18}, "sunlight_absorbed_by_an_opaque_piece_percent": 46, "daylight_through_a_10_nm_film_percent": 64, "width_of_hyperbolic_range_eV": 0.0, "absorption_of_a_small_sphere_in_water_um2_per_um3": {"400 to 700 nm": 25, "700 to 1350 nm": 8.6}, "mean_interband_ε2_from_800_to_2500_nm": 28}, "ground_state": {"method": "r²SCAN", "program": "dft", "energy_above_hull_meV_per_atom": 42, "magnetic_order": "none"}, "notes_on_the_results": {"notes": ["The free electrons' plasma energy is 3.65 eV (4.2 across c and 2.2 along c). The plasmon is given for light polarised across c, where the crystal conducts best. That polarisation's ε₁ first rises through zero at 2.32 eV, but with an ε₂ of 4.3 that is too damped to count as a plasmon. With such a loss a zero counts only if its width is under a fifth of its energy, and this one's width is 0.86 eV. The lowest zero that is sharp, or has little loss, is the plasmon at 13.63 eV.", "Up to 8 eV, the mean ε₂ of the transitions between bands has a local peak of 9.6 at 4.0 eV. For light polarised across c, the ε₂ of the transitions between bands is already over 1 at 0.3 eV, the lowest energy that is looked at, so no onset is given. A clear window, in which it stays under 1 just above the plasmon, is looked for only where the plasmon lies under 5 eV.", "At 633 nm, by axis, ε is −3.8 + 6.1i across c and −1.3 + 4.6i along c. Depending on the polarisation, it reflects 52% across c and 37% along c, a contrast of 14 points by the unrounded values.", "Between 0.5 and 5 eV, a small sphere of it in water absorbs with its most prominent peak at 2.08 eV, where its cross-section for each volume is 37 μm² per μm³ and ε is −2.8 + 5.3i for the polarisation that absorbs most. By 5 eV that cross-section has risen further, to 52. The sphere's plasmon needs ε₁ near −3.5 and a small ε₂.", "From 6.19 eV to 6.71 eV, ε₁ is negative for one polarisation and positive for another, and that is the widest of several such stretches. But to count as hyperbolic it has to be larger in size than ε₂ in both, and no such range is 0.05 eV wide. Within that stretch it comes nearest at 6.59 eV, where ε is −0.87 + 6.7i across c and 0.85 + 6.7i along c."]}, "run_times": {"this_property": ["r²SCAN single point with independent-particle optics (10 atoms, 294 k-points, 147-point k-mesh for the optics, 158 bands, k·p interpolation between the k-points): 2.0 min on 4 vCPUs (AMD EPYC)."]}}